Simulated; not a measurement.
{"material": "amorphous Zr₂Al₂O₇", "defect": "Pb in place of Al", "method": "These results are calculated by density functional theory, in the hybrid HSE06 unless a key names another functional. The film is modelled by 6 periodic cells, with no surface, which were chosen from 8 for a low energy and a wide gap. First the learned potential PET-MAD-S 1.6 quenched them from the melt at about 60 K/ps, with springs to keep hot anions from pairing. r²SCAN then aged each by keeping whichever of over 100 local disturbances lowered it, and r²SCAN+rVV10 relaxed it to zero stress. Plain r²SCAN then relaxed its atoms once more. Each site is a random Al atom of a cell. The film only relaxes about the defect, and isn't melted or annealed with it, so an impurity that was there during growth may be bonded otherwise. Our plane-wave PAW DFT code relaxed each charge at fixed volume and spin, first in r²SCAN (500 eV) from distorted starts and from the neighbouring charges' structures, and then in HSE06 (450 eV) from the best of those, at Γ. Spin–orbit coupling and zero-point motion are left out. Charged cells have Kumagai and Oba's correction, and vertical levels that of Gake et al., both in our own code, with the film's dielectric constants from perturbation theory in r²SCAN, at Γ in one to three of its cells.", "known_error": "In our tests, mostly on vacancies, H and main-group guests in oxides and nitrides, a site's thermodynamic level in HSE06 moved by 0.05 eV in VASP at the same structures (root mean square), by 0.2 in a cell four times as large, and by 0.2 with 60% more starts, which moved a mean of six sites by 0.1. Most hardly moved, and a few by 1 eV or more. Those starts moved HSE06's vertical levels by 0.4 eV, and formation energies in both HSE06 and r²SCAN by 0.2, apart from two sites in Si₃N₄. Where we compared them, HSE06's gaps of such cells lay from about 1.5 eV under measured ones (SiO₂ and AlN) to about 1 over (Nb₂O₅), so whether a level near an edge is in a real film's gap isn't settled.", "check_against_measurements": "In HSE06, eleven vertical levels in amorphous oxides were 0.9 eV from measured absorption, photoemission and detrapping energies (root mean square), which misses our bar of 0.6, though an absorption also has the attraction that these leave out. The error in a change was 1.2 eV, against 2.1 for predicting none. HSE06's thermodynamic levels in two silicate glasses failed against redox potentials in melts: under 80% of pairs were in order, and changes were worse than predicting none. A melt compensates each charge and these cells don't, and the errors follow the defect's charge, by about 1 eV for each unit.", "definitions": "A level is the Fermi level at which two relaxed charges are equal in energy, whatever barrier lies between them. A vertical level keeps the atoms of its first charge, and has no attraction between electron and hole. Each method's edges are its own highest filled and lowest empty levels of the same cell with nothing added. They can be tail states, and they and the film's own traps can lie on the miscoordinated atoms that a fast quench leaves. U is the level at which a charge gains an electron less that at which it loses one. It is given only at sites where every carrier is on or beside the defect, and the spin on the Pb changes in both steps with no bond between anions made or broken, so its mean needn't be the difference of the mean levels. A carrier counts as spread if under about half of it lies in a sphere of 15 atoms' volume. So small a cell can't hold a shallow, hydrogen-like state. A state with no unpaired electron is spin-restricted. Each method has its own state of each charge, which is the lowest that it found, except that one with a spread carrier has to be 0.7 eV lower to count, and one with a carrier trapped elsewhere 0.5 eV. Charges that weren't tried can be lower, as the film itself can trap further carriers. A bond is any contact within 0.45 Å of the covalent radii's sum that no third atom bridges at over 80°. Formation energies have the Fermi level at the method's own valence edge, and exchange atoms with fcc Pb and fcc Al. They leave out what the glass itself gained, where undoing the defect shows a gain. If the Pb held all the change, its formal valence would be the charge plus 3.", "charges_tried": ["+1", "0", "−1"], "sites": 6, "levels": [{"charges": "+1/0", "above_valence_edge_in_hse06_ev": {"mean": 2.66, "standard_deviation": 0.37, "sites": 6}, "below_conduction_edge_in_hse06_ev": {"mean": 2.61, "standard_deviation": 0.55, "sites": 6}, "above_valence_edge_by_site_in_hse06_ev": [2.74, 2.33, 2.58, 3.01, 3.12, 2.18], "above_valence_edge_in_r2scan_ev": {"mean": 1.78, "standard_deviation": 0.34, "sites": 6}}, {"charges": "0/−1", "above_valence_edge_in_hse06_ev": {"mean": 1.88, "standard_deviation": 0.39, "sites": 6}, "below_conduction_edge_in_hse06_ev": {"mean": 3.39, "standard_deviation": 0.41, "sites": 6}, "above_valence_edge_by_site_in_hse06_ev": [2.24, 1.29, 1.82, 2.27, 1.58, 2.09], "above_valence_edge_in_r2scan_ev": {"mean": 1.13, "standard_deviation": 0.36, "sites": 6}}, {"charges": "+1/−1", "above_valence_edge_in_hse06_ev": {"mean": 2.27, "standard_deviation": 0.29, "sites": 6}, "below_conduction_edge_in_hse06_ev": {"mean": 3.0, "standard_deviation": 0.42, "sites": 6}, "above_valence_edge_by_site_in_hse06_ev": [2.49, 1.81, 2.2, 2.64, 2.35, 2.14], "above_valence_edge_in_r2scan_ev": {"mean": 1.46, "standard_deviation": 0.28, "sites": 6}}], "vertical_levels": [{"from_charge": "+1", "to_charge": "0", "above_valence_edge_in_hse06_ev": {"mean": 4.13, "standard_deviation": 0.4, "sites": 6}, "below_conduction_edge_in_hse06_ev": {"mean": 1.14, "standard_deviation": 0.6, "sites": 6}, "above_valence_edge_by_site_in_hse06_ev": [4.04, 3.86, 4.19, 4.47, 4.66, 3.56]}, {"from_charge": "0", "to_charge": "+1", "above_valence_edge_in_hse06_ev": {"mean": 1.01, "standard_deviation": 0.37, "sites": 6}, "below_conduction_edge_in_hse06_ev": {"mean": 4.26, "standard_deviation": 0.45, "sites": 6}, "above_valence_edge_by_site_in_hse06_ev": [1.3, 0.45, 0.95, 1.51, 0.89, 0.97]}, {"from_charge": "0", "to_charge": "−1", "above_valence_edge_in_hse06_ev": {"mean": 3.3, "standard_deviation": 0.45, "sites": 6}, "below_conduction_edge_in_hse06_ev": {"mean": 1.97, "standard_deviation": 0.52, "sites": 6}, "above_valence_edge_by_site_in_hse06_ev": [3.71, 2.5, 3.23, 3.74, 3.28, 3.34]}, {"from_charge": "−1", "to_charge": "0", "above_valence_edge_in_hse06_ev": {"mean": 0.62, "standard_deviation": 0.31, "sites": 6}, "below_conduction_edge_in_hse06_ev": {"mean": 4.65, "standard_deviation": 0.29, "sites": 6}, "above_valence_edge_by_site_in_hse06_ev": [0.8, 0.32, 0.61, 0.84, 0.19, 0.96]}], "u_by_charge_in_hse06_ev": {"0": {"mean": -0.78, "standard_deviation": 0.49, "sites": 6}}, "states_in_hse06": [{"charge": "+1", "sites_where_it_is_the_lowest_of_the_charges_tried_somewhere_in_the_gap": 6, "sites_by_unpaired_electrons": {"0": 6}, "bonds_of_the_added_Pb": {"O": {"mean_number": 5.3, "mean_length_angstrom": 2.12}}, "formation_energy_in_r2scan_ev": {"mean": 5.41, "standard_deviation": 0.22, "sites": 6}}, {"charge": "0", "sites_by_where_its_carriers_lie": {"on or beside the defect": 6}, "sites_where_it_is_the_lowest_of_the_charges_tried_somewhere_in_the_gap": 0, "sites_by_unpaired_electrons": {"1": 6}, "sites_by_element_with_most_spin": {"Pb": 6}, "spin_on_the_added_Pb_where_the_state_has_unpaired_electrons": {"mean": 0.32, "standard_deviation": 0.02, "sites": 6}, "bonds_of_the_added_Pb": {"O": {"mean_number": 4.7, "mean_length_angstrom": 2.22}}, "formation_energy_in_r2scan_ev": {"mean": 7.18, "standard_deviation": 0.44, "sites": 6}}, {"charge": "−1", "sites_by_where_its_carriers_lie": {"on or beside the defect": 6}, "sites_where_it_is_the_lowest_of_the_charges_tried_somewhere_in_the_gap": 6, "sites_by_unpaired_electrons": {"0": 6}, "bonds_of_the_added_Pb": {"O": {"mean_number": 3.8, "mean_length_angstrom": 2.3}, "Zr": {"mean_number": 0.2, "mean_length_angstrom": 3.07}}, "formation_energy_in_r2scan_ev": {"mean": 8.32, "standard_deviation": 0.74, "sites": 6}}], "film": {"cells": 6, "atoms_in_a_cell": {"Al": 20, "O": 70, "Zr": 20}, "atoms_of_all_its_cells_by_number_of_bonds_in_r2scan": {"Al": {"4": 47, "5": 56, "6": 17}, "O": {"2": 7, "3": 295, "4": 111, "5": 7}, "Zr": {"5": 6, "6": 38, "7": 58, "8": 18}}, "density_in_r2scan_rvv10_g_per_cm3": 4.6, "static_dielectric_constant_in_r2scan": 15.85, "electronic_dielectric_constant_in_r2scan": 3.96, "gap_in_hse06_ev": 5.27, "gap_in_r2scan_ev": 4.08, "cells_found_to_trap_one_hole_stably_with_nothing_added_in_hse06": "6 of 6", "level_of_that_hole_above_valence_edge_in_hse06_ev": {"mean": 0.92, "standard_deviation": 0.11, "sites": 6}, "cells_found_to_trap_one_electron_stably_with_nothing_added_in_hse06": "6 of 6", "level_of_that_electron_above_valence_edge_in_hse06_ev": {"mean": 4.69, "standard_deviation": 0.18, "sites": 6}}, "run_times": ["a batch of r²SCAN relaxations in our DFT code, 91 runs (110 atoms): 10 to 435 s each on 16 vCPUs (AMD EPYC, Intel Xeon).", "a batch of HSE06 relaxations in our DFT code, 32 runs (110 atoms): 37 to 243 s each on 16 vCPUs (AMD EPYC).", "a batch of HSE06 single points in our DFT code, 6 runs (110 atoms): 184 to 222 s each on 16 vCPUs (AMD EPYC)."]}